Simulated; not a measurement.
{"formula": "Sb2Te3", "space_group": "R-3m", "property": "Seebeck coefficient against doping and temperature", "of": {"carriers": "holes"}, "method": {"name": "Boltzmann equation at a constant relaxation time, on r²SCAN's bands with spin–orbit coupling and without rVV10", "program": "The DFT code and BoltzTraP2 26.3.1", "known_error": "In our tests on six undoped semimetals at 300 K, it had the wrong sign in four, and missed the measured coefficients by 9 to 177 μV/K. In our tests on 18 doped crystals with gaps under 1 eV in r²SCAN, it missed 76 measured coefficients by 24 μV/K in the median, and nine in ten by under 100. Our checks add no k-points between the lines that a note describes, so a value can occasionally be off by several times what they show, above all where many bands cross near an edge, as in a supercell."}, "notes": ["Each mass is that of one parabolic band with as many holes and the same conductivity or Seebeck coefficient. Those are of the holes alone, and count the undoped crystal's own among them.", "The values without an axis are for grains of all orientations side by side.", "While one sign of carrier conducts, the coefficient depends on how the relaxation time changes with energy, and not on its length. The second set of values has scattering in proportion to the density of states, which in doped crystals missed measurements by more, nearly always falling short, and sometimes had the wrong sign.", "The highest power factor is sought among the dopings of 10¹⁷ to 10²¹ per cm³ that give the coefficient the carriers' own sign, and leave the Fermi level within 0.5 eV of the gap.", "Doping only moves the Fermi level in the static crystal's bands, which is crude at 10²¹ per cm³. Phonon drag and polarons are left out, and whether the crystal can be so doped or so heated isn't calculated.", "The remaining notes are on the crystal's structure and ground state.", "The ground state's two gaps alone don't show whether spin–orbit coupling has inverted the bands.", "Without spin–orbit coupling, a narrow gap in r²SCAN+rVV10 of a compound of Sb, Te, Hg or Tl can be too wide as well as too narrow.", "With spin–orbit coupling a gap in r²SCAN+rVV10 is usually too narrow, unless the bands are inverted, so it needn't be nearer the real one than the gap without."], "caution": "Some of these results are doubtful; see the notes after them.", "structure": {"cell": {"a": 4.284, "c": 31}, "sites": [["Sb", "6c", 0, 0, 0.3971], ["Te", "3a", 0, 0, 0], ["Te", "6c", 0, 0, 0.2148]], "relaxed_in": "r²SCAN+rVV10", "starting_structure": "a measured one from the Crystallography Open Database"}, "values": {"net_doping_per_cm3": [1e+18, 1e+19, 1e+20, 1e+21], "seebeck_coefficient_microvolt_per_K": {"300 K": [262, 251, 112, 30], "600 K": [69, 193, 179, 61], "900 K": [40, 78, 197, 97]}, "seebeck_coefficient_with_scattering_by_density_of_states_microvolt_per_K": {"300 K": [112, 66, 45, -9], "600 K": [-34, 22, 67, -1], "900 K": [-36, -25, 51, 14]}, "seebeck_coefficient_by_axis_microvolt_per_K": {"a": {"300 K": [242, 242, 110, 29], "600 K": [39, 169, 175, 60], "900 K": [16, 54, 188, 95]}, "c": {"300 K": [410, 299, 121, 33], "600 K": [261, 306, 193, 65], "900 K": [179, 207, 231, 103]}}, "conductivity_over_relaxation_time_1e18_per_ohm_m_s": {"300 K": [0.29, 1.9, 16, 76], "600 K": [2.1, 2.6, 13, 73], "900 K": [5.8, 6.0, 12, 69]}, "conductivity_over_relaxation_time_by_axis_1e18_per_ohm_m_s": {"a": {"300 K": [0.39, 2.4, 20, 86], "600 K": [2.7, 3.2, 16, 83], "900 K": [7.4, 7.5, 14, 78]}, "c": {"300 K": [0.11, 0.96, 10, 56], "600 K": [0.83, 1.3, 8.6, 53], "900 K": [2.6, 2.9, 7.7, 49]}}, "undoped_seebeck_coefficient_microvolt_per_K": {"300 K": 27, "600 K": 50, "900 K": 36}, "undoped_seebeck_coefficient_with_scattering_by_density_of_states_microvolt_per_K": {"300 K": -18, "600 K": -40, "900 K": -38}, "undoped_seebeck_coefficient_by_axis_microvolt_per_K": {"a": {"300 K": 3, "600 K": 21, "900 K": 12}, "c": {"300 K": 262, "600 K": 250, "900 K": 176}}, "undoped_conductivity_over_relaxation_time_1e18_per_ohm_m_s": {"300 K": 0.21, "600 K": 2.1, "900 K": 5.8}, "undoped_conductivity_over_relaxation_time_by_axis_1e18_per_ohm_m_s": {"a": {"300 K": 0.29, "600 K": 2.7, "900 K": 7.4}, "c": {"300 K": 0.059, "600 K": 0.79, "900 K": 2.6}}, "undoped_carriers_of_each_sign_per_cm3": {"300 K": 4.9e+17, "600 K": 6.9e+18, "900 K": 2.6e+19}, "fermi_level_below_the_valence_band_top_eV": {"300 K": [-0.02, 0.04, 0.13, 0.34], "600 K": [-0.06, -0.03, 0.1, 0.33], "900 K": [-0.08, -0.06, 0.04, 0.3]}, "conductivity_mass_in_electron_masses": {"300 K": [0.14, 0.15, 0.17, 0.37], "600 K": [0.19, 0.19, 0.21, 0.39], "900 K": [0.25, 0.25, 0.26, 0.41]}, "seebeck_mass_in_electron_masses": {"300 K": [0.51, 0.7, 0.89, 0.99], "600 K": [0.83, 0.84, 0.89, 1.0], "900 K": [0.93, 0.93, 0.95, 1.2]}, "highest_power_factor_over_relaxation_time_1e10_W_per_m_K2_s": {"300 K": 22, "600 K": 44, "900 K": 68}, "doping_at_that_power_factor_per_cm3": {"300 K": 6e+19, "600 K": 1e+20, "900 K": 4e+20}, "seebeck_coefficient_at_that_power_factor_microvolt_per_K": {"300 K": 142, "600 K": 156, "900 K": 139}, "gap_of_these_bands_eV": 0.09}, "ground_state": {"method": "r²SCAN+rVV10", "program": "dft", "energy_above_hull_meV_per_atom": 0, "magnetic_order": "none"}, "notes_on_the_results": {"notes": ["The undoped crystal's own electrons and holes change the coefficient by 10 μV/K or more up to 10¹⁸ per cm³ at 300 K, up to 10¹⁹ at 600 K and up to 10²⁰ at 900 K, and the second set's often at heavier doping and lower temperature too. Those values hang on the gap, and on giving electrons and holes the same relaxation time. r²SCAN usually makes a gap too narrow. HSE06 gives these bands a gap of 0.04 eV.", "The bands have a gap of 0.09 eV, against a gap of 0.31 eV without spin–orbit coupling. A narrow gap or an overlap can change much with the method, and these results with it.", "Within 0.3 eV of their top, the valence bands have maxima at Γ (one valley) and at a point near k = (0, 0.14, 1.43) (6 valleys, 0.08 eV lower). Here k is in the reciprocal axes of the conventional cell. Valleys with a barrier of under 15 meV between them count as one. Where two bands cross, the interpolation can make the crossing look like a valley.", "The sums count the calculated bands' states within 1.2 eV of the band edges, with BoltzTraP2's limit on the Fermi function's argument (fd._FD_XMAX) set to 60. For the second set, our script finds the mean squared velocity at each energy in bins of 0.005 meV, on up to eight randomly shifted k-meshes.", "BoltzTraP2 interpolated the bands from 1,671 k-points that symmetry leaves distinct, and misses further points near the edges by about 1 meV. The crystal's lattice planes lie up to 10.3 Å apart, so each k-point near a band edge was put on a line of 16 across the zone, at right angles to those planes. As a check, the sums were repeated with lines of half as many, and with a Fourier series that is smoother from one line to the next, and on a coarser mesh of the interpolated bands, each time with other random shifts. That changes the given tables of Seebeck coefficients and conductivities by 5% or less, with a coefficient's size taken as at least 86 μV/K and at most 500.", "The undoped values hang on the gap, and the coefficient above all on the assumption that electrons and holes have the same relaxation time. At 300, 600 and 900 K the two sets disagree even in its sign, so the bands alone don't settle it.", "The remaining notes are on the crystal's structure and ground state.", "Learned potentials relaxed some other structures of this formula and put them higher, and DFT didn't calculate them, so one may still be lower."]}, "run_times": {"this_property": ["r²SCAN single point, 2 runs (5 atoms): 2 s (64 k-points) and 6 s (338 k-points) on 4 vCPUs (Intel Xeon).", "r²SCAN single point with band energies, 4 runs (5 atoms, 169 k-points): from 6 s (bands at 22 k-points) to 12 s (bands at 88 k-points) on 4 vCPUs (Intel Xeon), summing to 31 s.", "r²SCAN+SOC single point with band energies, 4 runs (5 atoms, 121 k-points): from 16 s (bands at 47 k-points) to 73 s (bands at 141 k-points) on 16 vCPUs, summing to 2.5 min.", "r²SCAN+SOC single point with band energies, 6 runs (5 atoms, 121 k-points, bands at 220 k-points): 3.6 to 6.7 min each on 4 vCPUs (Intel Xeon), summing to 33 min.", "BoltzTraP2, band interpolation and Boltzmann transport, 4 runs (5 atoms, 7 bands): from 43 s to 97 s (both of those: 1,671 irreducible k-points) on 4 vCPUs (Intel Xeon), summing to 4.6 min.", "BoltzTraP2, band interpolation and search for valleys (5 atoms, 7 bands, 357 irreducible k-points): 13 s on 4 vCPUs (AMD EPYC).", "Together these used 3.2 vCPU-hours."]}}